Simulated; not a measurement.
{"formula": "CaAc2TlN", "space_group": "P4/mmm", "property": "orbital make-up of the electronic states", "method": {"name": "r²SCAN+rVV10, with Löwdin's projections of the states", "program": "our DFT code", "known_error": "In our tests on 61 crystals, our DFT code and VASP agreed within 0.05 eV on a centre and 1 point on a share nine times in ten, but another choice of orbitals often changes a share by 10 to 60% of itself, and typically moves a centre by 0.1 eV, or by 0.3 for an early metal's d and 0.7 for a metal's p."}, "notes": ["Our DFT code projects the states on free atoms' orbitals, made orthogonal by Löwdin's method, and our own script averages over energy, so counts and shares are approximate.", "A shell's centre is the mean energy of the middle 80% of its filled states, over all its element's atoms, and its marks are the means around their 10% and 90% points. Its count includes its share of the bonds, so a formally empty shell has one too.", "What a shell has below the lowest energy that is counted, as in the 2s bands of N, O and F, is left out, so its count can be short.", "Energies are from the Fermi level, and states are counted down to −12 eV, or −17 for Tl 6s. A shell may have gaps between its marks, so its centre is a mean and needn't be a level. Weight in a distant band can pull a mark far out, and the centre too.", "Densities of states are of both spins, and are converged to about 5%, except beside narrow peaks and in dips. Those at the Fermi level are averaged over about 0.1 eV, so beside a steep edge they take in its tail.", "The rest of the states lies in shells that aren't named, such as most elements' outer s, or in no orbital, as between the atoms. Most metals' empty p shells aren't projected on, so their neighbours' counts and shares take in part of that weight.", "The empty d shell of Ca is projected on for the shares, and not for the counts.", "The d shells of Ca and Ac are wide enough to take in part of the neighbours' states, so their weight in the filled states and at the Fermi level can be too high.", "The f shell of Ac is empty in the free atom, so its count is mixed in from other states, and its weight in the filled states and at the Fermi level depends much on the projection.", "These states are calculated without spin–orbit coupling, which would split Tl 6p."], "values": {"filled_shells": {"Ac 6d": {"electrons_per_atom": 1.9, "centre_eV": -1.9, "lower_mark_eV": -5.3, "upper_mark_eV": -0.4}, "Ac 5f": {"electrons_per_atom": 0.3, "centre_eV": -2.18, "lower_mark_eV": -5.7, "upper_mark_eV": -0.5}, "Tl 6s": {"electrons_per_atom": 1.3, "centre_eV": -6.31, "lower_mark_eV": -6.7, "upper_mark_eV": -5.5}, "Tl 6p": {"electrons_per_atom": 2.4, "centre_eV": -1.04, "lower_mark_eV": -2.1, "upper_mark_eV": -0.3}, "N 2p": {"electrons_per_atom": 4.1, "centre_eV": -2.78, "lower_mark_eV": -3.7, "upper_mark_eV": -1.6}}, "states_at_the_fermi_level_per_eV_per_atom": 0.18, "mean_states_per_eV_per_atom_in_ranges_from_the_fermi_level": {"−1.5 to 0 eV": 0.61, "−0.3 to 0 eV": 0.39, "0 to 0.3 eV": 0.2, "0 to 1.5 eV": 0.5}, "shares_at_the_fermi_level_percent": {"Ac 6d": 54, "Tl 6p": 28, "Ca 3d": 7, "Ac 5f": 6, "N 2p": 1, "Tl 6s": 1, "the rest": 4}, "states_at_the_fermi_level_per_eV_per_atom_of_its_element": {"Ca 3d": 0.066, "Ac 6d": 0.25, "Ac 5f": 0.026, "Tl 6s": 0.005, "Tl 6p": 0.26, "N 2p": 0.007}}, "structure": {"cell": {"a": 5.332, "c": 4.956}, "sites": [["Ca", "1a", 0, 0, 0], ["Ac", "2e", 0, 0.5, 0.5], ["Tl", "1c", 0.5, 0.5, 0], ["N", "1b", 0, 0, 0.5]], "relaxed_in": "r²SCAN+rVV10", "starting_structure": "a calculated one from the Alexandria database"}, "ground_state": {"method": "r²SCAN+rVV10", "program": "our DFT code", "energy_above_hull_meV_per_atom": 0, "magnetic_order": "none"}, "notes_on_the_results": {"notes": ["Within 1.5 eV of the Fermi level the density of states, per eV and atom and averaged over about 0.1 eV, is highest (1.00) at −0.95 eV. It stays above half of that from −1.23 to −0.23 eV. Within 1.5 eV of the Fermi level it is lowest (0.15) at +0.05 eV.", "The remaining notes are on the crystal's structure and ground state.", "Spin–orbit coupling takes the ground state's density of states at the Fermi level from 0.18 to 0.23 per eV per atom."]}, "run_times": {"this_property": ["Our DFT code, r²SCAN+rVV10 single point with density of states, 2 runs (5 atoms, 7×7×7 k-mesh, 13×13×13 k-mesh for the density of states): 10 to 13 s each on 16 vCPUs.", "Of these, the runs added for the analysis of the shells (methods run: r²SCAN+rVV10) used 3.5 vCPU-minutes.", "Of these, the runs added for the analysis of the Fermi level (methods run: r²SCAN+rVV10) used 2.7 vCPU-minutes.", "A calculation may also rest on runs that weren't added for it."]}}